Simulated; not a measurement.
{"property": "core-level binding energies and their shifts (XPS)", "surface": "bare Ru(0001)", "species": "InMe3 (trimethylindium), after a reaction on the surface. It is split into CH3In (bonded to the surface's Ru) and 2 × CH3 (bonded to the surface's Ru). Within the adsorbate 2 In–C bonds opened.", "structure_from": "r²SCAN+rVV10 in our DFT code relaxed it, after a search with a learned potential. That search was for the whole adsorbate and met this product on the way, so other products may lie lower, and the barrier to it wasn't calculated. In that functional it lies at -4.24 eV from the clean slab and the free adsorbate.", "series": ["Core levels of the products of the adsorption of the compounds MMe3 on bare Ru(0001), changing the central atom M", "Core levels of the products of the adsorption of InMe3 on the close-packed faces of bare metals, changing the metal", "Core levels of the products of the adsorption of InMe3 on the metals, nitrides and oxides that meet in selective deposition, changing the surface", "Core levels of the products of the adsorption of InMe3 on Ru(0001), changing how the surface is ended"], "slab": "The slab was cut from the bulk crystal, with 4 atomic layers. The lowest 2 are held at the bulk's places. Here its cell has 64 Ru, In, 3 C and 9 H in all, on 1.01 nm², which makes 0.99 of the added species per nm².", "definition": "A binding energy is the energy that takes one electron out of that atom's core shell, with the other electrons relaxed and the nuclei held, as in the main line of an X-ray photoelectron spectrum (XPS). It counts from the Fermi level. For a shift from a gas, the clean face's work function is added. A shift is this line less the other, so that a positive one is a higher binding energy. Its initial-state part is the change in the depth of the shell's Kohn–Sham level without a hole, and its final-state part is the rest, which is negative where the hole is better screened. Satellites, multiplets and vibrations are left out.", "method": "Plane-wave PAW DFT in VASP 6.6.1, in r²SCAN, RPBE and PBEsol, all on that one structure, with a cutoff of 450 eV, real-space projectors, Gaussian smearing of 0.15 eV, a shifted 3×3 mesh, and the Coulomb kernel cut off across the vacuum. The PAW files are Ru, In_d, C and H. Each energy is the difference of two self-consistent total energies, with and without the hole (ΔSCF). The hole is spherical and has no spin, and the rest of the core is frozen. The runs have no spin. The electron goes to the Fermi level. Our own classical correction, for a charge and its mirror image with the calculated dipole, takes out the repulsion of the hole's periodic images. Charges are Bader's, from critic2, and count the hole's own. They're only a rough guide to a shift, since a hole makes its atom's basin swell, and the border between two atoms of one element moves easily. So a species' gain of Bader electrons overstates what the hole draws from the slab, most of all where its atom is bonded to the surface. A bond here is a distance within about 0.4 Å of the sum of two covalent radii.", "scale": "The calculation gives only differences, so each functional is made to match one measured line of each element, which no shift depends on: In 3d5/2 at 443.9 eV from the Fermi level in indium (as given by the X-Ray Data Booklet); C 1s at 290.84 eV in CH4 gas (as given by Wang and Chong, 2025); Ru 3d5/2 at 280 eV from the Fermi level in ruthenium (as given by the X-Ray Data Booklet).", "known_errors": "Our lab check was on faces of metals, clean and with atoms or small molecules. r²SCAN missed 19 measured shifts of the substrate's own top atoms by 0.07 eV on average, or 20% of their mean size (RPBE by 0.06 eV and PBEsol by 0.06 eV), and by 0.1 at most, and had the right sign in 15 of the 15 of 0.2 eV or more. It missed 34 binding energies by 0.20 eV on average, or 0.05% (RPBE by 0.26 eV and PBEsol by 0.27 eV), and by 0.7 at most. In a change of those from one species or surface to another it missed by 0.29 eV, or 23% of the changes' mean size. That met our own marks. It had no case like this one, with such a species on this sort of substrate, so these values' errors may be larger. The scale of In is set in a metallic crystal, and carries over to other materials less well. On such scales r²SCAN's binding energies of gases were off from measurements by -0.1 to +0.1 eV for Sn, -1.2 to -0.3 eV for Ti, -1.1 to -0.3 eV for Cr, +0.3 to +0.4 eV for Fe and +0.2 to +0.9 eV for Co (at most 0.3%), and no other element was tested. A distance between such a line and another element's has that error too, and shifts between like compounds should be surer. On the molecules by which we chose the PAW files, r²SCAN's shifts differed on average from those of all-electron PySCF, whose whole core relaxes, by 0.04 eV for In (2%; 3 molecules; 0.08 eV in the final-state part alone), 0.05 eV for C (1%; 10 molecules; 0.03 eV in the final-state part alone) and 0.34 eV for Ru (5%; 3 molecules; 0.07 eV in the final-state part alone). In tests on Al, Cu or Ru, a line moved by 0.02 eV on average and 0.07 at most with the holes twice as far apart, at the same coverage (6 holes, in PBEsol); by 0.01 eV on average and 0.02 at most with a finer k-mesh (6 holes, in PBEsol); by 0.04 eV on average and 0.14 at most with a cutoff of 600 eV and exact projectors (6 holes, in r²SCAN). At the top of a tall species the holes' distance moved one by 0.11 eV. No thicker slab of a metal was tested. No shift of a surface species from a free molecule was checked against measurements, and such a one also has the error of the face's vacuum level. The lines are for this coverage, and include the field of the species in the other cells. In three PBEsol tests outside metals, a quarter of the coverage moved a line by 0.14 to 0.37 eV, or 14 to 27% of the species' change to the vacuum level. A line also depends on its structure: bonds 0.02 Å shorter moved one molecule's Hf 4f by 0.22 eV.", "substrate": {"about": "Its own lines are of a hole in a supercell of 96 atoms of the bulk crystal, at the slab's calculated lattice. The scales' crystals have lattices of their own, so even a pure metal's line can differ a little from the one that sets its scale.", "binding_energy_eV": {"Ru 3d5/2": {"r²SCAN": 279.99, "RPBE": 280.0, "PBEsol": 279.99}}, "clean_face's_work_function_eV": {"r²SCAN": 5.05, "RPBE": 4.87, "PBEsol": 5.17}, "work_function_with_the_species_in_r²SCAN_eV": 4.09}, "lines": [{"line": "In 3d5/2", "atom": "In1", "which_is": "In in CH3In, bonded to C, and to 3 Ru of the surface", "atoms_like_it_with_itself": 1, "bond_lengths_ang": {"C": [2.15], "surface Ru": [2.69, 2.75, 2.8]}, "height_over_the_clean_face's_outermost_heavy_atom_ang": 2.2, "binding_energy_eV": {"r²SCAN": 443.67, "RPBE": 443.74, "PBEsol": 443.74}, "shifts": [{"from": "free InMe3's In bonded to 3 C", "eV": {"r²SCAN": -1.77, "RPBE": -1.8, "PBEsol": -1.59}, "initial-state_part_in_r²SCAN_eV": 1.43, "final-state_part_in_r²SCAN_eV": -3.2}], "in_r²SCAN": {"bader_charge_without_and_with_the_hole_e": [0.67, 0.59], "species'_gain_of_bader_electrons_with_the_hole": 1.06, "correction_for_the_hole's_images_already_included_eV": 0.0}}, {"line": "C 1s", "atom": "C2", "which_is": "C in CH3, bonded to 3 H, and to 3 Ru of the surface", "atoms_like_it_with_itself": 2, "bond_lengths_ang": {"H": [1.11, 1.11, 1.12], "surface Ru": [2.29, 2.29, 2.29]}, "height_over_the_clean_face's_outermost_heavy_atom_ang": 1.7, "binding_energy_eV": {"r²SCAN": 284.16, "RPBE": 284.23, "PBEsol": 284.28}, "shifts": [{"from": "free InMe3's C bonded to 3 H and In", "eV": {"r²SCAN": -0.14, "RPBE": -0.23, "PBEsol": -0.01}, "initial-state_part_in_r²SCAN_eV": 2.67, "final-state_part_in_r²SCAN_eV": -2.81}], "in_r²SCAN": {"bader_charge_without_and_with_the_hole_e": [-0.39, -1.2], "species'_gain_of_bader_electrons_with_the_hole": 0.72, "correction_for_the_hole's_images_already_included_eV": 0.0}}, {"line": "C 1s", "atom": "C3", "which_is": "C in CH3In, bonded to 3 H and In", "atoms_like_it_with_itself": 1, "bond_lengths_ang": {"H": [1.09, 1.09, 1.09], "In": [2.15]}, "height_over_the_clean_face's_outermost_heavy_atom_ang": 4.4, "doubt": "With a hole in every cell the work function is under 2 eV, so the species probably draws too many electrons. In one such test, putting the holes twice as far apart cut those by 30%, and the line by 0.11 eV. The hole draws much of an electron from the slab, although it lies over 4 Å above the surface. That state may be weak in a spectrum, whose main line would then lie higher.", "binding_energy_eV": {"r²SCAN": 283.7, "RPBE": 283.81, "PBEsol": 283.83}, "shifts": [{"from": "free InMe3's C bonded to 3 H and In", "eV": {"r²SCAN": -0.6, "RPBE": -0.66, "PBEsol": -0.47}, "initial-state_part_in_r²SCAN_eV": 1.42, "final-state_part_in_r²SCAN_eV": -2.02}], "in_r²SCAN": {"bader_charge_without_and_with_the_hole_e": [-0.34, -1.2], "species'_gain_of_bader_electrons_with_the_hole": 0.89, "correction_for_the_hole's_images_already_included_eV": -0.17}}, {"line": "Ru 3d5/2", "atom": "Ru4", "which_is": "surface Ru bonded to 9 Ru, and to C of the species", "atoms_like_it_with_itself": 6, "bond_lengths_ang": {"Ru": "2.58 to 2.73", "species C": [2.29]}, "height_over_the_clean_face's_outermost_heavy_atom_ang": 0.0, "binding_energy_eV": {"r²SCAN": 279.77, "RPBE": 279.78, "PBEsol": 279.8}, "shifts": [{"from": "the substrate's own line", "eV": {"r²SCAN": -0.22, "RPBE": -0.22, "PBEsol": -0.19}, "initial-state_part_in_r²SCAN_eV": -0.17, "final-state_part_in_r²SCAN_eV": -0.05}], "in_r²SCAN": {"bader_charge_without_and_with_the_hole_e": [0.06, -0.22], "range_of_the_like_atoms'_initial-state_shifts_from_this_one_eV": [-0.02, 0.04], "correction_for_the_hole's_images_already_included_eV": 0.0}}, {"line": "Ru 3d5/2", "atom": "Ru5", "which_is": "surface Ru bonded to 9 Ru, and to In of the species", "atoms_like_it_with_itself": 3, "bond_lengths_ang": {"Ru": "2.56 to 2.76", "species In": [2.69]}, "height_over_the_clean_face's_outermost_heavy_atom_ang": 0.0, "binding_energy_eV": {"r²SCAN": 279.61, "RPBE": 279.62, "PBEsol": 279.63}, "shifts": [{"from": "the substrate's own line", "eV": {"r²SCAN": -0.38, "RPBE": -0.38, "PBEsol": -0.36}, "initial-state_part_in_r²SCAN_eV": -0.35, "final-state_part_in_r²SCAN_eV": -0.03}], "in_r²SCAN": {"bader_charge_without_and_with_the_hole_e": [-0.18, -0.45], "range_of_the_like_atoms'_initial-state_shifts_from_this_one_eV": [-0.04, 0.02], "correction_for_the_hole's_images_already_included_eV": 0.0}}], "agreement_of_the_functionals": {"shifts_whose_sign_they_agree_on": 4, "shifts_whose_sign_they_disagree_on": 0, "other_shifts_within_0.1_eV_of_zero_in_one_or_more": 1, "their_mean_span": "0.13 eV, or 21% of the shifts' mean size"}, "clean_face's_top_atoms'_binding_energies_in_r²SCAN_eV": ["Ru bonded to 9 Ru, 0.0 Å deep: 279.65", "Ru bonded to 12 Ru, 2.0 Å deep: 280.16"], "structure": {"about": "In Å, with z along the outward normal. The atoms with lines are numbered, and the rest of the species and the slab's nearest atoms follow.", "cell_ang": [[10.788, 0.0, 0.0], [-5.394, 9.343, 0.0], [0.0, 0.0, 22.0]], "atoms": ["In1 0.00 0.00 0.00", "C2 4.20 -2.33 -0.53", "C3 0.03 -0.03 2.15", "Ru4 4.20 -3.86 -2.22", "Ru5 -1.22 0.81 -2.25", "H 1.05 0.11 2.50", "H -0.34 -0.99 2.50", "H -0.60 0.77 2.53", "C 4.20 2.35 -0.53", "H 4.20 1.33 -0.09", "H 3.31 2.87 -0.10", "H 5.09 2.87 -0.10", "H 5.10 -1.82 -0.12", "H 3.32 -1.82 -0.08", "H 4.21 -3.36 -0.10", "Ru 5.54 -1.56 -2.22", "Ru 2.87 3.12 -2.22", "Ru 5.53 3.12 -2.22", "Ru 4.20 0.84 -2.23", "Ru 2.87 -1.56 -2.22", "Ru -2.55 1.58 -4.31", "Ru 2.85 -3.11 -4.29", "Ru -1.19 -0.77 -4.30", "Ru 0.17 1.57 -4.30", "Ru 5.56 -3.11 -4.29", "Ru 4.20 -5.45 -4.30", "Ru -3.86 0.78 -2.25", "Ru -2.53 3.12 -2.26", "Ru 0.15 3.11 -2.25", "Ru -2.53 -1.54 -2.25", "Ru 1.49 0.78 -2.24", "Ru 1.48 -3.89 -2.25", "Ru 6.92 -3.89 -2.25", "Ru 0.15 -1.58 -2.25", "Ru -1.19 -3.85 -2.25"]}, "run_times": ["the ground state of a slab in VASP, in PBEsol and then RPBE and then r²SCAN (77 atoms): 1,518 s on 16 vCPUs (AMD EPYC).", "a core hole of a slab in VASP, in PBEsol and then RPBE and then r²SCAN, 5 runs (77 atoms): 1,049 to 1,888 s each on 16 vCPUs (AMD EPYC)."]}